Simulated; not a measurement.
{"formula": "Cr23C6", "space_group": "Fm-3m", "property": "a calculation that gave no result", "of": "relaxed structure and ground state", "method": {"name": "r²SCAN-L", "program": "VASP 6.6.1", "in_general": "The crystal is relaxed with density functional theory in VASP, a plane-wave PAW code, using r²SCAN-L, a meta-GGA functional that takes the density's Laplacian in place of the orbitals' kinetic energy, with spin. DFT starts from a learned potential's guess (PET-MAD or PET-OMat) where that lies near the starting structure, and from the starting structure too where the guess goes far. A few collinear magnetic orders are tried wherever a moment survives, and the relaxation keeps the starting symmetry unless such an order lowers it. All this is at 0 K, for perfectly ordered crystals, without zero-point energy, spin–orbit coupling, a Hubbard U or long-range dispersion forces. VASP gives the energies, forces and stresses, and our own optimiser moves the atoms and the cell, with the stress corrected for the finite cutoff. With moments it converges badly in VASP at these settings. In our tests on 16 small magnets a tenth of its runs failed, and only four crystals had a result after four or more hours on 16 CPUs. Four elements that it doesn't take here converged in it to energies that seem too low by over 0.1 eV per atom, and a compound could do the same."}, "notes": ["Its times may leave out other runs that it had begun."], "structure": {"relaxed_in": null, "starting_structure": "a measured one from the Crystallography Open Database", "before_relaxation": {"space_group": "Fm-3m", "cell": {"a": 10.65}, "sites": [["Cr", "4a", 0, 0, 0], ["Cr", "8c", 0.25, 0.25, 0.25], ["Cr", "32f", 0.3809, 0.3809, 0.3809], ["Cr", "48h", 0, 0.1699, 0.1699], ["C", "24e", 0.2765, 0, 0]]}}, "notes_on_the_results": {"notes": ["The electrons settled in another state when the bands were calculated."]}, "run_times": {"this_calculation": ["The learned potential PET-OMat, first guess at the structure, which DFT may not use (29 atoms): 7 s on 4 vCPUs (Intel Xeon).", "VASP, r²SCAN-L single point, 7 runs (29 atoms, light settings): from 16 min (5×5×5 k-mesh) to 97 min (4×4×4 k-mesh, spin-polarised) on 4 vCPUs (AMD EPYC), summing to 5.4 h.", "VASP, r²SCAN-L single point, 13 runs: from 10 min (29 atoms, 5×5×5 k-mesh, spin-polarised, light settings) to 2.3 h (58 atoms, 54 k-points, spin-polarised, light settings) on 16 vCPUs, summing to 10 h.", "VASP, r²SCAN-L single point (29 atoms, 5×5×5 k-mesh, spin-polarised, light settings): 42 min on 32 vCPUs (AMD EPYC).", "The learned potential PET-OMat, finite-difference Hessian to precondition DFT's relaxation, 3 runs (29 atoms): 10 to 12 s each on 4 vCPUs, summing to 32 s.", "VASP, r²SCAN-L relaxation, 2 runs (29 atoms, 4×4×4 k-mesh): 24 min (4 steps) and 3.7 h (spin-polarised, 6 steps) on 16 vCPUs (AMD EPYC).", "VASP, r²SCAN-L single point, unfinished (29 atoms, 4×4×4 k-mesh, spin-polarised, light settings): 6.0 h on 4 vCPUs (AMD EPYC).", "VASP, r²SCAN-L relaxation, with its SCF unconverged, 2 runs (29 atoms, 4×4×4 k-mesh, spin-polarised): 2.5 to 3.3 h each on 16 vCPUs (Intel Xeon).", "VASP, check of an input that wasn't run, unfinished: 2 s on 16 vCPUs (AMD EPYC).", "VASP, r²SCAN-L single point with band energies, 3 runs (29 atoms, 6×6×6 k-mesh, bands at 32 k-points, spin-polarised): 45 min to 2.4 h each on 16 vCPUs (AMD EPYC), summing to 4.5 h.", "Together these used 461 vCPU-hours."]}}